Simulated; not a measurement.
{"formula": "Li2B4O7", "space_group": "I4_1cd", "property": "relaxed structure and ground state", "method": {"name": "r²SCAN", "program": "dft", "in_general": "The crystal is relaxed with density functional theory in a plane-wave PAW code, using r²SCAN, a meta-GGA functional, with spin. DFT starts from a learned potential's guess (PET-MAD or PET-OMat) where that lies near the starting structure, and from the starting structure too where the guess goes far. A few collinear magnetic orders are tried wherever a moment survives, and the relaxation keeps the starting symmetry unless such an order lowers it. All this is at 0 K, for perfectly ordered crystals, without zero-point energy, spin–orbit coupling, a Hubbard U or long-range dispersion forces."}, "structure": {"cell": {"a": 9.443, "c": 10.471}, "sites": [["Li", "16b", 0.157, 0.1727, 0], ["B", "16b", 0.0521, 0.1127, 0.7408], ["B", "16b", 0.0853, 0.3317, 0.6092], ["O", "8a", 0, 0, 0.1613], ["O", "16b", 0.058, 0.3438, 0.0889], ["O", "16b", 0.0689, 0.1778, 0.3134], ["O", "16b", 0.1362, 0.2192, 0.6752]], "relaxed_in": "r²SCAN", "starting_structure": "a measured one from the Crystallography Open Database", "before_relaxation": {"space_group": "I4_1cd", "cell": {"a": 9.479, "c": 10.29}, "sites": [["Li", "16b", 0.1497, 0.1651, 0], ["B", "16b", 0.0537, 0.1125, 0.7316], ["B", "16b", 0.0861, 0.3319, 0.5999], ["O", "8a", 0, 0, 0.1492], ["O", "16b", 0.0568, 0.3438, 0.0803], ["O", "16b", 0.0671, 0.1776, 0.3054], ["O", "16b", 0.1372, 0.2183, 0.6645]]}}, "values": {"volume_Å3_per_atom": 8.98, "density_g_per_cm3": 2.41, "formation_energy_eV_per_atom": -2.589, "cohesive_energy_eV_per_atom": 6.27, "band_gap_eV": 6.58, "least_direct_gap_eV": 6.65, "magnetic_order": "none"}, "measured": ["Measured at an unlisted temperature: a = 9.479 Å and c = 10.290 Å (Muradyan et al., Kristallografiya 34, 1400, 1989; COD 1511473). The relaxed volume is 1.0% larger. In the measured cell, the relaxed fractional coordinates put every atom within 0.13 Å of its measured place."], "notes_on_the_results": {"notes": ["Relaxed Li₂B₄O₇: space group I4_1cd, 52 atoms in the primitive cell, 8.98 Å³ per atom, 2.41 g/cm³", "Neighbours: Li has 5 O (4 at 1.96 to 2.09 and 1 at 2.78 Å) [2 more O at 2.87 to 2.89 Å]. B1 has 4 O at 1.44 to 1.51 Å. B2 has 3 O (1 at 1.35 and 2 at 1.37 Å). O1 has 2 B at 1.44 Å (109° apart) and 2 Li at 2.78 Å. O2 has 2 B at 1.37 and 1.51 Å (120° apart) and 2 Li at 2.00 and 2.09 Å. O3 and O4 have 2 B at 1.35 to 1.50 Å (116 to 126° apart) and 1 Li at 1.96 to 2.05 Å. The shortest Li–B distance is 2.63 Å and Li–Li 3.08 Å.", "Formation energy: −2.589 eV per atom, from bcc Li (space group Im-3m), α-rhombohedral B (space group R-3m) and O₂ molecules.", "Cohesive energy: 6.27 eV per atom, from free atoms. The elements' own are Li 1.58, B 6.19, O 2.84.", "Magnetism: no moments survive from a start with parallel spins.", "Band gap (r²SCAN): 6.58 eV, indirect, from the zone-boundary point k = (0, 0, 1) to Γ. The least direct gap is 6.65 eV, at Γ. Here k is in the reciprocal axes of the conventional cell."]}, "run_times": {"this_calculation": ["The learned potential PET-MAD, first guess at the structure, which DFT may not use (52 atoms): 11 s on 4 vCPUs (Intel Xeon).", "r²SCAN single point (52 atoms, 3×3×3 k-mesh, spin-polarised): 20 s on 16 vCPUs (AMD EPYC).", "r²SCAN single point (52 atoms, 5×5×5 k-mesh): 33 s on 4 vCPUs (Intel Xeon 6975P-C).", "r²SCAN relaxation (52 atoms, 3×3×3 k-mesh, 5 steps): 90 s on 4 vCPUs (Intel Xeon 6975P-C).", "r²SCAN single point with band energies (52 atoms, 3×3×3 k-mesh, bands at 37 k-points): 3 s on one H100 GPU.", "r²SCAN single point with band energies (52 atoms, 3×3×3 k-mesh, bands at 12 k-points): 12 s on 16 vCPUs (AMD EPYC).", "Together these used 17 vCPU-minutes and 3 s of an H100."]}}